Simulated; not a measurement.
{"formula": "C14H12CoN4O5", "space_group": "C2/m", "property": "band gap", "method": {"name": "HSE06, without phonons or spin–orbit coupling", "program": "dft", "known_error": "In our tests on 44 magnetic insulators of 3d metals, HSE06 missed the measured gap, mostly an edge of absorption, by 0.7 eV on average, and was usually too wide."}, "notes": ["The remaining notes are on the crystal's structure and ground state.", "r²SCAN makes azides too stable beside N₂. So an azide can seem stable though the real one would release energy by giving off N₂.", "r²SCAN+rVV10 can choose the wrong magnetic order, or give one to a crystal that really has none."], "caution": "The crystal's structure or ground state is in some doubt; see the notes after the results.", "values": {"band_gap_eV": 2.12, "gap_type": "direct", "valence_top_at": "Γ", "conduction_bottom_at": "Γ", "least_direct_gap_eV": 2.12}, "structure": {"cell": {"a": 26.124, "b": 7.227, "c": 7.58, "beta": 97.69}, "sites": [["Co", "4e", 0.25, 0.25, 0], ["C", "4i", 0.0069, 0, 0.2586], ["C", "4i", 0.0625, 0, 0.3251], ["C", "4i", 0.0978, 0, 0.8913], ["C", "4i", 0.1533, 0, 0.9747], ["C", "4i", 0.2254, 0, 0.4657], ["C", "4i", 0.2383, 0, 0.6689], ["C", "8j", 0.0202, 0.1661, 0.778], ["C", "8j", 0.0717, 0.1664, 0.8514], ["C", "8j", 0.0907, 0.1649, 0.3542], ["C", "8j", 0.1433, 0.1617, 0.4002], ["O", "4i", 0.3668, 0, 0.8516], ["O", "8j", 0.1746, 0.1557, 1.0071], ["O", "8j", 0.2421, 0.1558, 0.7419], ["N", "4i", 0.1691, 0, 0.4201], ["N", "4i", 0.2818, 0, 0.0958], ["N", "4i", 0.3164, 0, 0.2173], ["N", "4i", 0.3493, 0, 0.3347], ["H", "8j", 0.001, 0.2978, 0.7517], ["H", "8j", 0.0732, 0.2998, 0.3353], ["H", "8j", 0.0918, 0.2962, 0.8795], ["H", "8j", 0.1495, 0.3939, 0.1005], ["H", "8j", 0.166, 0.2866, 0.4184], ["H", "8j", 0.2401, 0.1235, 0.4074]], "relaxed_in": "r²SCAN+rVV10", "starting_structure": "a measured one from the Crystallography Open Database"}, "ground_state": {"method": "r²SCAN+rVV10", "program": "dft", "energy_above_hull_meV_per_atom": 243, "band_gap_eV": 0.68, "magnetic_order": "ferromagnetic", "kind_of_order_is_decided_in_this_method": false}, "notes_on_the_results": {"notes": ["Both edges belong to the majority spin.", "The remaining notes are on the crystal's structure and ground state.", "Its volume ends 6% smaller than in the measured structure from which it began. The calculation leaves out thermal and zero-point expansion.", "The magnetic order is undecided, since the lowest states are too close to rank with confidence."]}, "run_times": {"this_property": ["HSE06 single point with band energies (72 atoms, 15 k-points, bands at 5 k-points, spin-polarised): 2.5 min on 32 vCPUs (AMD EPYC)."]}}